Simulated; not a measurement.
{"formula": "MgSeO3", "space_group": "Pnma", "property": "effective masses", "method": {"name": "r²SCAN without spin–orbit coupling or phonons, as the bare bands' conductivity masses, averaged over each edge's carriers at 300 K", "program": "The DFT code and BoltzTraP2 26.3.1", "known_error": "In our tests against HSE06 with spin–orbit coupling, r²SCAN's mean masses were 8% off for the electrons of 12 semiconductors and 13% off for the holes of nine, which were mostly too light."}, "notes": ["A carrier's mass is the harmonic mean over directions.", "The distance to the next band is the least at one k-point, among the states within 0.1 eV of the edge.", "Coordinates of k are in the reciprocal axes of the conventional cell.", "The remaining notes are on the crystal's structure and ground state.", "A real form can lie above another if it is made at high pressure or temperature. DFT can also misrank two forms, as r²SCAN puts rutile above anatase, and hcp Co above bcc.", "The gap in r²SCAN is typically 20 to 30% too narrow, by our tests."], "caution": "The crystal's structure or ground state is in some doubt; see the notes after the results.", "structure": {"cell": {"a": 5.933, "b": 7.664, "c": 5.004}, "sites": [["Mg", "4a", 0, 0, 0], ["Se", "4c", 0.0225, 0.25, 0.4819], ["O", "4c", 0.0691, 0.25, 0.8208], ["O", "8d", 0.1825, 0.0787, 0.3619]], "relaxed_in": "r²SCAN", "starting_structure": "a calculated one from the Materials Project"}, "values": {"electron_mass_mₑ": 1.5, "electron_masses_by_direction_mₑ": {"along b": 0.87, "along a": 1.9, "along c": 2.6}, "electron_density_of_states_mass_mₑ": 3.1, "effective_density_of_conduction_states_at_300_K_per_cm3": 1.4e+20, "conduction_bottom_at": "zone-boundary point k = (0, 0.5, 0.5)", "distance_to_the_next_conduction_band_eV": 0.0, "hole_mass_mₑ": 2.5, "hole_masses_by_direction_mₑ": {"along c": 2.0, "along a": 2.0, "along b": 5.6}, "hole_density_of_states_mass_mₑ": 4.0, "effective_density_of_valence_states_at_300_K_per_cm3": 2e+20, "valence_top_at": "zone-boundary point k = (0, 0.5, 0)", "distance_to_the_next_valence_band_eV": 0.0}, "ground_state": {"method": "r²SCAN", "program": "dft", "energy_above_hull_meV_per_atom": 37, "magnetic_order": "none"}, "notes_on_the_results": {"notes": ["Two bands meet at the conduction bottom.", "Two bands meet at the valence top.", "The remaining notes are on the crystal's structure and ground state.", "The crystal lies 37 meV per atom above another structure of this formula, one built by analogy with a form of NiSeO₃, in space group C2/c."]}, "run_times": {"this_property": ["r²SCAN single point with band energies, 6 runs (20 atoms, 54 k-points): from 7 s (bands at 54 k-points) to 19 s (bands at 320 k-points) on 16 vCPUs (AMD EPYC), summing to 66 s.", "r²SCAN single point with band energies (20 atoms, 54 k-points, bands at 2 k-points): 12 s on 4 vCPUs (Intel Xeon).", "BoltzTraP2, band interpolation and Boltzmann transport (20 atoms, 8 bands, 638 irreducible k-points): 26 s on 4 vCPUs (AMD EPYC).", "Together these used 20 vCPU-minutes."]}}